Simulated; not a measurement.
{"formula": "C2H5LiO2", "space_group": "Pbca", "property": "band gap", "method": {"name": "HSE06, without phonons or spin–orbit coupling, but for the values that name the coupling", "program": "dft"}, "notes": ["HSE06's band edges were sought on its k-mesh, at points where the ground state's bands lie at or near their edges, and where its own levels pointed to a narrower gap. So a place that symmetry doesn't fix is usually taken from those bands, and is only rough.", "Coordinates of k are in the reciprocal axes of the conventional cell."], "values": {"band_gap_eV": 6.69, "gap_type": "indirect", "valence_top_at": "near k = (0.4, 0, 0)", "conduction_bottom_at": "Γ", "least_direct_gap_eV": 6.79, "least_direct_gap_at": "near k = (0.2, 0, 0)", "band_gap_with_spin_orbit_eV": 6.69}, "structure": {"cell": {"a": 5.013, "b": 7.895, "c": 15.76}, "sites": [["Li", "8c", 0.1274, 0.1411, 0.0136], ["H", "8c", 0.0788, 0.5204, 0.2925], ["H", "8c", 0.1268, 0.7353, 0.1972], ["H", "8c", 0.1628, 0.1065, 0.4222], ["H", "8c", 0.1917, 0.6327, 0.8319], ["H", "8c", 0.2127, 0.1132, 0.6316], ["C", "8c", 0.1023, 0.6874, 0.6393], ["C", "8c", 0.1244, 0.063, 0.8466], ["O", "8c", 0.0571, 0.7123, 0.0671], ["O", "8c", 0.1584, 0.5319, 0.4225]], "relaxed_in": "r²SCAN+rVV10", "starting_structure": "a measured one from the Crystallography Open Database"}, "ground_state": {"method": "r²SCAN+rVV10", "program": "dft", "energy_above_hull_meV_per_atom": 166, "band_gap_eV": 5.51, "magnetic_order": "none"}, "notes_on_the_results": {"notes": ["Spin–orbit coupling doesn't change the gap in r²SCAN on this structure, and so is taken not to change HSE06's."], "on_the_method": {"known_error": "In our tests on 19 crystals other than halides to which it gave over 6 eV, HSE06 missed the measured gap, mostly an edge of absorption, by 0.65 eV on average, and was usually too narrow."}}, "run_times": {"this_property": ["HSE06 single point with band energies (80 atoms, 8 k-points, bands at 6 k-points): 59 s on 16 vCPUs (AMD EPYC).", "r²SCAN single point, 2 runs (80 atoms): 10 s (16 k-points) and 16 s (64 k-points) on 16 vCPUs (AMD EPYC).", "r²SCAN single point with band energies, 2 runs (80 atoms, 16 k-points): 11 s (bands at 18 k-points) and 32 s (bands at 37 k-points) on 16 vCPUs.", "r²SCAN+SOC single point with band energies (80 atoms, 16 k-points, with a search for the band edges over many further k-points): 27 s on 16 vCPUs (AMD EPYC).", "Together these used 41 vCPU-minutes.", "Of these, the runs added for a study of the band edges with spin–orbit coupling (methods run: r²SCAN, r²SCAN+SOC) used 26 vCPU-minutes.", "A calculation may also rest on runs that weren't added for it."]}}